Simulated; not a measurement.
{"formula": "Li2SrTa2O7", "space_group": "Cmcm", "property": "electronic permittivity and Born charges", "method": {"name": "HSE06 perturbation theory, with the ions held, on the structure from r²SCAN", "program": "dft", "known_error": "In our tests of HSE06 on 19 crystals without moments, the electronic permittivity was typically 2% from the measured one, and at worst 35% too low."}, "notes": ["The indices and the reflectance, at normal incidence, hold well below the gap and above the vibrations, and the polarisability is by Clausius and Mossotti's relation. A single permittivity is a mean over directions, and the single index and the reflectance follow from the mean electronic permittivity. The principal indices are listed lowest first, and the birefringence is their spread.", "Tensors have x along a and y in the plane of a and b, and a Born tensor is that of the atom at its site's listed position, with a row for each direction of the field. An element's sites are numbered in the structure's order.", "The structure's stability wasn't tested in HSE06.", "The values leave out spin–orbit coupling.", "The remaining notes are on the crystal's structure and ground state.", "The gap in r²SCAN is typically 20 to 30% too narrow, by our tests."], "values": {"electronic_permittivity": 3.99, "refractive_index": 2.0, "principal_refractive_indices": [1.959, 2.015, 2.017], "birefringence": 0.059, "reflectance_below_the_gap": 0.111, "electronic_polarisability_Å3_per_formula_unit": 16.8, "electronic_permittivity_tensor": [[3.84, 0, 0], [0, 4.07, 0], [0, 0, 4.06]], "born_charges_e": [{"site": "Li", "mean": 1.13, "tensor": [[1.33, 0, 0], [0, 1.02, 0.05], [0, -0.02, 1.03]]}, {"site": "Sr", "mean": 2.41, "tensor": [[2.17, 0, 0], [0, 2.56, 0], [0, 0, 2.51]]}, {"site": "Ta", "mean": 7.1, "tensor": [[6.32, -0.08, 0], [0.42, 7.51, 0], [0, 0, 7.47]]}, {"site": "O1", "mean": -2.78, "tensor": [[-4.27, 0, 0], [0, -2.07, 0], [0, 0, -1.99]]}, {"site": "O2", "mean": -2.92, "tensor": [[-1.47, 0, 0], [0, -3.62, 2.02], [0, 2.15, -3.66]]}, {"site": "O3", "mean": -2.9, "tensor": [[-1.46, 0, 0], [0, -3.64, -1.95], [0, -1.88, -3.6]]}, {"site": "O4", "mean": -2.23, "tensor": [[-3.67, 0.17, 0], [0.23, -1.52, 0], [0, 0, -1.5]]}]}, "structure": {"cell": {"a": 18.1, "b": 5.586, "c": 5.576}, "sites": [["Li", "8e", 0.24, 0, 0], ["Sr", "4c", 0, 0.2449, 0.25], ["Ta", "8g", 0.1155, 0.7463, 0.25], ["O", "4c", 0, 0.7911, 0.25], ["O", "8e", 0.115, 0, 0], ["O", "8e", 0.4044, 0, 0], ["O", "8g", 0.2182, 0.7202, 0.25]], "relaxed_in": "r²SCAN", "starting_structure": "a calculated one from the Materials Project"}, "ground_state": {"method": "r²SCAN", "program": "dft", "energy_above_hull_meV_per_atom": 0, "magnetic_order": "none"}, "run_times": {"this_property": ["HSE06 single point (24 atoms, 24 k-points): 14 s on 16 vCPUs (AMD EPYC).", "HSE06 DFPT permittivity and Born charges with their ground state (24 atoms, 24 k-points, further k-points of its own for the field's response): 1.8 min on 16 vCPUs (AMD EPYC).", "Together these used 33 vCPU-minutes."]}}